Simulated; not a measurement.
{"formula": "Rb3LiCe2S6", "space_group": "C2/m", "property": "effective masses", "method": {"name": "r²SCAN+rVV10 without spin–orbit coupling or phonons, as the bare bands' conductivity masses, averaged over each edge's carriers at 300 K", "program": "The DFT code and BoltzTraP2 26.3.1"}, "notes": ["A carrier's mass is the harmonic mean over directions.", "The distance to the next band is the least at one k-point, among the states within 0.1 eV of the edge.", "A density-of-states mass gives the effective density of states at 300 K, and can lie under the conductivity mass where a band isn't parabolic.", "Values are capped at 50 mₑ. A heavier mass is only rough, and the interpolation's noise can make it far too light.", "Coordinates of k are in the reciprocal axes of the conventional cell.", "The remaining notes are on the crystal's structure and ground state.", "r²SCAN leaves the 4f electron of trivalent Ce at the Fermi level, which can make an insulator a metal. A partly filled 4f shell has several states in r²SCAN, and a calculation can end in one that is up to 0.1 eV per atom above the lowest.", "The gap in r²SCAN+rVV10 is typically 20 to 30% too narrow, by our tests."], "caution": "Some of these results are doubtful; see the notes after them.", "values": {"electron_mass_mₑ": "over 50", "electron_masses_by_direction_mₑ": {"along b": "over 50", "along a": "over 50", "normal to the ab plane": "over 50"}, "electron_density_of_states_mass_mₑ": 25, "effective_density_of_conduction_states_at_300_K_per_cm3": 3.2e+21, "conduction_bottom_at": "zone-boundary point k = (0, 0, 0.5)", "distance_to_the_next_conduction_band_eV": 0.0, "hole_mass_mₑ": 3.3, "hole_masses_by_direction_mₑ": {"at 3° from the normal to the ab plane": 8.7, "across that direction": 2.5}, "hole_density_of_states_mass_mₑ": 10, "effective_density_of_valence_states_at_300_K_per_cm3": 8.5e+20, "valence_top_at": "near k = (0.39, 0.39, −0.19)", "distance_to_the_next_valence_band_eV": 0.0}, "structure": {"cell": {"a": 7.09, "b": 12.303, "c": 7.892, "beta": 107.17}, "sites": [["Rb", "2a", 0, 0, 0], ["Rb", "4g", 0, 0.342, 0], ["Li", "2d", 0, 0.5, 0.5], ["Ce", "4h", 0, 0.1672, 0.5], ["S", "4i", 0.2181, 0, 0.6889], ["S", "8j", 0.2391, 0.3254, 0.6953]], "relaxed_in": "r²SCAN+rVV10", "starting_structure": "a calculated one from the Alexandria database"}, "ground_state": {"method": "r²SCAN+rVV10", "program": "dft", "energy_above_hull_meV_per_atom": 23, "magnetic_order": "none"}, "notes_on_the_results": {"notes": ["Electrons, whose edge lies at the zone-boundary point k = (0, 0, 0.5): 69 mₑ along b, 70 along a and 1500 normal to the ab plane, with a harmonic mean of 100. Their density-of-states mass, with all bands and valleys, is 25.4 mₑ. At the edge's own wavevector, the next band lies 0.07 eV higher. Among the states within 0.1 eV of the edge, that vertical distance falls to zero.", "The conduction band may be cerium's 4f, which r²SCAN misplaces.", "The remaining notes are on the crystal's structure and ground state.", "Its Ce comes out tetravalent, with no moment, which is doubtful in a compound without N, O, F or Cl: in our tests Ce was trivalent in all 30 such compounds that had a gap and a measured structure, though most of their formulas ask for that. So the real crystal, if it exists, may have moments on Ce, and then a narrower gap or none, whatever the method's usual error."], "on_the_method": {"known_error": "We have no test on bands as narrow as its electrons' and holes', whose masses depend strongly on the functional, and whose real carriers often hop as small polarons."}}, "run_times": {"this_property": ["r²SCAN+rVV10 single point with band energies, 5 runs (12 atoms, 30 k-points): from 4 s (bands at 55 k-points) to 17 s (bands at 320 k-points) on 16 vCPUs, summing to 49 s.", "r²SCAN+rVV10 single point with band energies (12 atoms, 30 k-points, bands at 1 k-point): 10 s on 4 vCPUs (Intel Xeon).", "BoltzTraP2, band interpolation and Boltzmann transport (12 atoms, 19 bands, 554 irreducible k-points): 14 s on 4 vCPUs (Intel Xeon).", "Together these used 15 vCPU-minutes."]}}